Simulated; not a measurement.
{"series": "N2H4* + Cl* → NH2NH* + HCl* on Rh(211)", "what_changes": "the layer that covers the face", "about": "These values are gathered from the members' own records, and the series may have further members that aren't given here. A pair of members is compared in the methods that have both. The methods disagree on it if two put it in opposite orders, each by more than any stated margin, and it's otherwise too close to tell if one is within that margin. Signs are counted likewise. A percentage is null where the mean size is within the margin. Agreement between methods doesn't show that they're right.", "quantities": [{"quantity": "the top above the reactants, in eV", "methods_and_checks": ["Plane-wave PAW DFT. rev-vdW-DF2 made the structures and vibrations, from starts that learned potentials proposed, and r²SCAN+rVV10, optB88-vdW and RPBE are single points on those structures. optB88-vdW is close kin to rev-vdW-DF2, so their agreement shows little. RPBE has no dispersion, so it binds large fragments too weakly, to the slab and to each other. A star marks what is adsorbed. Energies are electronic, with no zero-point energy unless they say so. PET-MAD ran with D3 dispersion. A covered cell keeps its whole layer, and no barrier to getting through that is counted. Against 15 barriers of small molecules on Ru, Rh, Ir and NiAl, derived from measurements (three are those of functionals that match molecular beams, one of them RPBE), the mean absolute error was 0.41 eV (46% of the mean size) in rev-vdW-DF2, 0.50 (55%) in r²SCAN+rVV10, 0.35 (39%) in optB88-vdW and 0.16 (18%) in RPBE. On average rev-vdW-DF2 put the 7 from the gas 0.56 eV (77%) too low, the 5 splittings on the surface 0.29 eV (31%) too low and the 3 recombinations 0.28 eV (22%) too high. In rev-vdW-DF2, 29 differences between them of over 0.2 eV (0.87 on average) were 58% off, and 86% had the right sign. So rev-vdW-DF2 missed our pass mark (0.2 eV and 25%, with differences under 50% off and 85% right in sign). RPBE met it. Trends between faces are barely tested. No measured case had a halogen, a precursor or a large ligand, or was on Mo or a silicide. That check is of clean faces. Among spectators only two values were checked, water's binding among O on Ru and CO's barrier to burning among O on Rh (with 0.44 of a layer, against the measured 0.5), and the mean absolute error was 0.18 eV (20% of the mean size) in rev-vdW-DF2, 0.33 (37%) in r²SCAN+rVV10, 0.18 (21%) in optB88-vdW and 0.27 (30%) in RPBE. These are too few for a pass."], "members": [{"member": "none", "rev-vdW-DF2": 1.68, "r²SCAN+rVV10": 1.84, "optB88-vdW": 1.63, "RPBE": 1.44}, {"member": "Cl*, 6 in the cell, or 5.6 a nm²", "rev-vdW-DF2": 1.55, "r²SCAN+rVV10": 1.67, "optB88-vdW": 1.54, "RPBE": 1.6}], "agreement": {"margin": 0.05, "all methods but RPBE": {"on_each_member's_sign": {"agree": 2, "disagree": 0}, "on_each_pair's_order": {"agree": 1, "disagree": 0}}, "all methods": {"on_each_member's_sign": {"agree": 2, "disagree": 0}, "on_each_pair's_order": {"agree": 0, "disagree": 1}}, "r²SCAN+rVV10 against rev-vdW-DF2": {"on_each_member's_sign": {"agree": 2, "disagree": 0}, "on_each_pair's_order": {"agree": 1, "disagree": 0}, "mean_difference": 0.14, "mean_absolute_difference_as_percent_of_the_mean_size": 8.7, "mean_absolute_difference_in_changes_between_members_as_percent_of_their_mean_size": 30.8}, "optB88-vdW against rev-vdW-DF2": {"on_each_member's_sign": {"agree": 2, "disagree": 0}, "on_each_pair's_order": {"agree": 1, "disagree": 0}, "mean_difference": -0.03, "mean_absolute_difference_as_percent_of_the_mean_size": 1.9, "mean_absolute_difference_in_changes_between_members_as_percent_of_their_mean_size": 30.8}, "RPBE against rev-vdW-DF2": {"on_each_member's_sign": {"agree": 2, "disagree": 0}, "on_each_pair's_order": {"agree": 0, "disagree": 1}, "mean_difference": -0.095, "mean_absolute_difference_as_percent_of_the_mean_size": 9.0, "mean_absolute_difference_in_changes_between_members_as_percent_of_their_mean_size": 223.1}}}]}